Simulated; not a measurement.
{"formula": "LaAu2Zn4", "space_group": "Cmmm", "property": "plasma frequency and Fermi velocity", "method": {"name": "r²SCAN", "program": "The DFT code and BoltzTraP2 26.3.1", "known_error": "In our tests on 28 metals, its plasma frequencies missed the measured ones by 13% in the median and were mostly too high, most of all in the magnets Fe and FeSn, at 1.7 and 2.6 times the measured."}, "notes": ["BoltzTraP2 interpolated the bands from 1782 irreducible k-points. The sums over the Fermi surface are at 300 K, without spin–orbit coupling. The plasma frequency is Drude's, unscreened. All electrons are taken to have one mean free path λ, which isn't calculated. Correlations that make electrons heavier are left out."], "structure": {"cell": {"a": 4.321, "b": 14.229, "c": 4.307}, "sites": [["La", "2a", 0, 0, 0], ["Au", "4j", 0, 0.4049, 0.5], ["Zn", "4i", 0, 0.3027, 0], ["Zn", "4j", 0, 0.1968, 0.5]], "relaxed_in": "r²SCAN", "starting_structure": "a calculated one from the Alexandria database"}, "values": {"plasma_frequency_eV": 5.87, "rms_fermi_velocity_1e5_m_per_s": 7.97, "resistivity_times_mean_free_path_1e-16_ohm_m2": 11.8, "lowest_plasma_frequency_eV": 3.97, "highest_plasma_frequency_eV": 6.67, "resistivity_times_mean_free_path_along_best_axis_1e-16_ohm_m2": 8.81, "resistivity_times_mean_free_path_along_worst_axis_1e-16_ohm_m2": 25.9}, "ground_state": {"method": "r²SCAN", "program": "dft", "energy_above_hull_meV_per_atom": 44, "magnetic_order": "none"}, "notes_on_the_results": {"notes": ["The plasma frequency is 6.67 eV along c, 6.58 along a and 3.97 along b, with a root mean square of 5.87. On their own k-mesh, these sums have 0.39 states per eV and atom at the Fermi level.", "The resistivity times λ is 8.81 × 10⁻¹⁶ Ω m² along c, 9.77 along a and 25.9 along b, with a harmonic mean of 11.8.", "The remaining notes are on the crystal's structure and ground state.", "Another structure of this formula, one from Alexandria in space group P4_2/mnm, lies 29 meV per atom below the crystal."]}, "run_times": {"this_property": ["r²SCAN single point with band energies (7 atoms, 336 k-points, bands at 116 k-points): 22 s on 4 vCPUs (Intel Xeon).", "r²SCAN single point with band energies, 6 runs (7 atoms, 336 k-points): from 6 s (bands at 320 k-points) to 16 s (bands at 660 k-points) on 16 vCPUs, summing to 57 s.", "BoltzTraP2, band interpolation and Boltzmann transport, 4 runs (7 atoms, 5 bands): from 10 s (116 irreducible k-points) to 24 s (1,782 irreducible k-points) on 4 vCPUs (AMD EPYC), summing to 62 s.", "Together these used 21 vCPU-minutes."]}}